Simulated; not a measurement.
{"formula": "RbKCl6", "space_group": "P2/m", "property": "refractive index and optical absorption", "method": {"name": "r²SCAN+rVV10 by independent particles, moved to HSE06's gap, without excitons, local fields, phonons or spin–orbit coupling", "program": "dft", "known_error": "In our tests on 54 crystals with direct gaps over 1.2 eV, it missed the refractive index measured below the gap by 3% on average, while Abbe numbers were about a quarter too high, and absorption near the edge was often only half the measured."}, "notes": ["Local fields, which are strong in a molecule or a molecular ion, would lower the index most along its bonds, and can halve the birefringence.", "The onsets share the error of HSE06's gap. In our tests on 150 semiconductors to which it gave 1 to 4 eV, HSE06 missed the measured gap by 0.3 eV on average, and was up to about 1 eV too narrow in ionic ones.", "Coordinates of k are in the reciprocal axes of the conventional cell.", "The remaining notes are on the crystal's structure and ground state.", "DFT overbinds the Cl₃⁻ ion. In our test of the free ion, Cl⁻ and Cl₂ bind by 1.07 eV in CCSD(T), but by 1.50 in r²SCAN and 1.29 in HSE06. So a crystal that holds it can seem more stable than it is, by about that difference for each ion. In our tests on three salts of Br₃⁻ and I₃⁻, which are measured from the solid halogens, r²SCAN and HSE06 differed by under 0.1 eV, against 0.6 to 0.7 for those of F₃⁻.", "The gap of a halide in r²SCAN+rVV10 is typically 25 to 35% too narrow, by our tests."], "values": {"refractive_index_at_long_wavelengths": 1.91, "electronic_permittivity": 3.86, "refractive_index_at_589_nm": 1.99, "refractive_index_at_589_nm_by_polarisation": {"at 35° from c": 1.61, "at 20° from b": 1.61, "at 42° from a": 2.75}, "birefringence_at_long_wavelengths": 0.955, "birefringence_at_589_nm": 1.138, "abbe_number": 15, "onset_of_direct_absorption_at_1_per_μm_eV": 3.82, "onset_above_band_gap_eV": 0.13, "onset_of_direct_absorption_at_10_per_μm_eV": 3.93, "direct_absorption_at_589_nm_per_μm": 0, "efficiency_of_an_ideal_solar_cell_0.5_μm_thick_by_direct_absorption_percent": 0.2}, "structure": {"cell": {"a": 4.98, "b": 5.805, "c": 7.657, "beta": 103.46}, "sites": [["Rb", "1a", 0, 0, 0], ["K", "1h", 0.5, 0.5, 0.5], ["Cl", "1c", 0, 0, 0.5], ["Cl", "1e", 0.5, 0.5, 0], ["Cl", "2m", 0.4182, 0, 0.7032], ["Cl", "2n", 0.0891, 0.5, 0.7876]], "relaxed_in": "r²SCAN+rVV10", "starting_structure": "a calculated one from the Open Quantum Materials Database"}, "ground_state": {"method": "r²SCAN+rVV10", "program": "dft", "energy_above_hull_meV_per_atom": 32, "magnetic_order": "none"}, "notes_on_the_results": {"notes": ["Every transition is moved up by 0.99 eV, which makes the least direct gap 3.77 eV, as in HSE06. The band gap in HSE06 is 3.70 eV, and without phonons nothing is absorbed between the two.", "The transition across r²SCAN+rVV10's least direct gap, at a point near k = (0.35, 0.02, −0.1), is weak: its Kane energy 2|p|²/m is 0.03 eV, as a mean over polarisations. The first transition at that point whose mean Kane energy is 1 eV or more lies 0.93 eV higher.", "Some polarisation reaches 1 per μm at 3.80 eV, and at 3.88 eV all of them do, a spread of 0.08 eV. The first polarisation lies at 45° from c and the last at 38° from c, 82° apart.", "Up to 11 eV, the mean ε₂, smoothed by 0.1 eV, has peaks of 2.7 at 4.1 eV and 20 at 4.9 eV.", "The mean indices, the absorption, its onsets and the efficiency are from n and k averaged over the three principal polarisations, whose permittivities are the eigenvalues of the complex tensor. The electronic permittivity is the mean of those eigenvalues in the static limit, and so needn't be the mean index squared.", "At photon energies where a polarisation has a negative ε₁ and an ε₂ under 0.05, it reflects light and hardly absorbs it, so its k counts as zero in the absorption, the onsets and the efficiency.", "The remaining notes are on the crystal's structure and ground state.", "The crystal's relaxation began in space group P-1 with 8 atoms in the primitive cell, and ended within 0.03 Å of the higher symmetry of space group P2/m."]}, "run_times": {"this_property": ["HSE06 single point with band energies, 2 runs (8 atoms, 40 k-points): 14 s (bands at 6 k-points) and 15 s (bands at 1 k-point) on 16 vCPUs (Intel Xeon).", "r²SCAN+rVV10 single point with independent-particle optics (8 atoms, 90 k-points, 45-point k-mesh for the optics, 70 bands, k·p interpolation between the k-points): 32 s on 4 vCPUs (Intel Xeon).", "r²SCAN+rVV10 single point with independent-particle optics (8 atoms, 90 k-points, 1 k-point for the optics, 18 empty bands): 40 s on 4 vCPUs (Intel Xeon).", "Together these used 13 vCPU-minutes."]}}